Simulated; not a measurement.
{"formula": "LaPtAl2Ge", "space_group": "I4mm", "property": "optical response and colour of a metal", "method": {"name": "r²SCAN", "program": "dft", "known_error": "In our tests on 21 metals, its reflectance near 633 nm missed the measured one by 4 percentage points in the median, but by 19 to 28 in copper, TiN and AuAl₂, and in an earlier test by 38 in VN."}, "notes": ["The spectrum is that of independent particles, without local fields or spin–orbit coupling. The free electrons' damping isn't calculated, but taken as 0.1 eV. The transitions between bands are smeared by 0.1 eV, and their lifetimes, which would smooth peaks and dips, are left out.", "A reflectance is a flat surface's at normal incidence, and the colour is that of its mirror reflection in daylight. They and ε are means over polarisations. The film is free-standing and has that mean ε, and the sunlight is AM1.5G. The sphere is far smaller than the wavelength, and a value for a range is a mean over photon energy.", "r²SCAN misplaces the f levels of La, so the transitions from or to them are unreliable.", "The lowest plasmon is taken as the first energy at which ε₁ rises through zero with an ε₂ under 2, or under 5 if that zero is sharp. The strongest peak of energy loss can lie far higher. Over 8 eV ε₁ often grazes zero, so the plasmon can be many eV wide, and another zero could have counted. Its energy hasn't been tested against measurement."], "values": {"unscreened_plasma_energy_of_free_electrons_eV": 3.81, "least_unscreened_plasma_energy_over_polarisations_eV": 3.53, "polarisation_of_plasmon_and_onset": "across c", "lowest_plasmon_eV": 14.64, "interband_onset_eV": null, "reflectance_percent": {"450 nm": 51, "550 nm": 53, "633 nm": 53, "650 nm": 53}, "permittivity_at_633_nm": {"ε1": 4.7, "ε2": 23}, "interband_ε2": {"0.5 eV": 24, "0.75 eV": 33, "1 eV": 30, "1.25 eV": 28, "1.5 eV": 22, "2 eV": 23, "3 eV": 15, "5 eV": 8.5}, "colour_CIELAB": {"L*": 78, "a*": -1, "b*": 2, "C*": 2}, "sunlight_absorbed_by_an_opaque_piece_percent": 45, "daylight_through_a_10_nm_film_percent": 21, "width_of_hyperbolic_range_eV": 0.0, "absorption_of_a_small_sphere_in_water_um2_per_um3": {"400 to 700 nm": 14, "700 to 1350 nm": 5.0}, "mean_interband_ε2_from_800_to_2500_nm": 29}, "structure": {"cell": {"a": 4.304, "c": 10.809}, "sites": [["La", "2a", 0, 0, 0], ["Pt", "2a", 0, 0, 0.3476], ["Al", "4b", 0, 0.5, 0.2389], ["Ge", "2a", 0, 0, 0.579]], "relaxed_in": "r²SCAN", "starting_structure": "a calculated one from the Open Quantum Materials Database"}, "ground_state": {"method": "r²SCAN", "program": "dft", "energy_above_hull_meV_per_atom": 0, "magnetic_order": "none"}, "notes_on_the_results": {"notes": ["The free electrons' plasma energy is 3.81 eV (3.9 across c and 3.5 along c). The plasmon is given for light polarised across c, where the crystal conducts best. That polarisation's ε₁ first rises through zero at 0.53 eV, but with an ε₂ of 44 that is too damped to count as a plasmon. The lowest zero that is sharp, or has little loss, is the plasmon at 14.64 eV.", "Up to 8 eV, the mean ε₂ of the transitions between bands has a local peak of 33 at 0.7 eV. For light polarised across c, the ε₂ of the transitions between bands is already over 1 at 0.3 eV, the lowest energy that is looked at, so no onset is given. A clear window, in which it stays under 1 just above the plasmon, is looked for only where the plasmon lies under 5 eV.", "The absorption of a small sphere of it in water has no strong, clear peak between 0.5 and 5 eV, but rises to 61 μm² per μm³ by 5 eV. The sphere's plasmon needs ε₁ near −3.5 and a small ε₂.", "From 1.06 eV to 1.42 eV, ε₁ is negative for one polarisation and positive for another, and that is the widest of several such stretches. But to count as hyperbolic it has to be larger in size than ε₂ in both, and no such range is 0.05 eV wide. Within that stretch it comes nearest at 1.24 eV, where ε is −3.9 + 28i across c and 19 + 30i along c."]}, "run_times": {"this_property": ["r²SCAN single point with independent-particle optics (5 atoms, 576 k-points, 47 empty bands): 3.0 min on 4 vCPUs (AMD EPYC)."]}}